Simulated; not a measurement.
{"formula": "CdZnTeSe", "space_group": "R3m", "property": "refractive index and optical absorption", "method": {"name": "r²SCAN with spin–orbit coupling, by independent particles, with the shift that would give HSE06's gap without the coupling, and without excitons, local fields or phonons", "program": "dft"}, "notes": ["Optical spectrum by independent particles, in the DFT code with r²SCAN and spin–orbit coupling, on the structure that r²SCAN+rVV10 relaxed, without excitons, local fields or phonons. Each transition is smeared by 0.1 eV, which limits how well an onset is placed.", "The remaining notes are on the crystal's structure and ground state.", "The ground state's two gaps alone don't show whether spin–orbit coupling has inverted the bands.", "With spin–orbit coupling a gap in r²SCAN+rVV10 is usually too narrow, unless the bands are inverted, so it needn't be nearer the real one than the gap without."], "caution": "Some of these results are doubtful; see the notes after them.", "structure": {"cell": {"a": 4.278, "c": 21.39}, "sites": [["Cd", "3a", 0, 0, 0], ["Zn", "3a", 0, 0, 0.4873], ["Te", "3a", 0, 0, 0.6099], ["Se", "3a", 0, 0, 0.1226]], "relaxed_in": "r²SCAN+rVV10", "starting_structure": "a calculated one from the Alexandria database"}, "values": {"refractive_index_at_589_nm": null, "onset_of_direct_absorption_at_1_per_μm_eV": null}, "ground_state": {"method": "r²SCAN+rVV10", "program": "dft", "energy_above_hull_meV_per_atom": 105, "magnetic_order": "none"}, "notes_on_the_results": {"notes": ["Since the unshifted direct gap with the coupling is so narrow, none of the figures in these notes is given as a value.", "Every transition is moved up by 0.42 eV, which without the coupling would make the least direct gap 0.81 eV, as in HSE06. The coupling narrows r²SCAN's least direct gap by 0.26 eV, to 0.13 eV, which the shift makes 0.55 eV. It narrows r²SCAN's band gap by 0.26 eV, and the same change turns the 0.81 eV in HSE06 into 0.54 eV.", "Averaged over polarisations, absorption reaches 1 per μm (10⁴ cm⁻¹) at 0.55 eV, which is 0.01 eV above the band gap of 0.54 eV, and 10 per μm at 2.92 eV. At 589 nm (2.10 eV) it is 3.5 per μm.", "Some polarisation reaches 1 per μm at 0.55 eV, and at 1.08 eV all of them do, a spread of 0.53 eV. By axis, it is first reached at 0.55 eV across c and 1.08 eV along c. In between, the strongest absorption falls back to 1.6 per μm, at 0.92 eV.", "Up to 8 eV, the mean ε₂, smoothed by 0.1 eV, has a peak of 14 at 5.4 eV.", "With the ions held, the mean permittivity is 7.57 in the static limit, for a long-wave index of 2.75 and a birefringence of 0.023. At 589 nm the mean refractive index is 2.82 (2.75 across c and 2.95 along c), with a birefringence of 0.194. That photon's energy lies above the direct gap, so the index there is the real part of a complex one, and can change fast with the wavelength. The mean index rises by 0.1580 from 656 to 486 nm, for an Abbe number of 11.5, which doesn't count, since the crystal absorbs at or near those wavelengths.", "Sunlight (AM1.5G) offers 65.1 mA/cm² above the band gap of 0.54 eV, of which a film 500 nm thick on a mirror, with no reflection at its front, absorbs 55.9. With only the radiative loss of a perfect absorber with that gap, the film's efficiency would be 14.3%.", "Without the coupling, by the same functional and shift, absorption would reach 1 per μm at 0.89 eV, which is 0.08 eV above its band gap of 0.81 eV; the spread between polarisations would be 0.65 eV; at 589 nm the absorption would be 3.6 per μm and the index 2.82; the film's efficiency would be 22.0%.", "The shift exceeds the unshifted direct gap with the coupling, so the strength of the absorption near the edge is uncertain. The coupling could be strong enough here to have inverted the bands, which this crystal's symmetry wouldn't show. If it has, this isn't an ordinary insulator's spectrum. With the coupling the unshifted direct gap is under 0.15 eV. In this sum one k-point at so narrow a gap stands for its whole cell of the mesh, or is missed, so the absorption near the edge and the permittivity can be out several times over.", "The remaining notes are on the crystal's structure and ground state.", "In r²SCAN+rVV10, a gap as narrow as this crystal's is often half the real one, or less."], "on_the_method": {"known_error": "Our tests don't cover a spectrum that fails its checks."}}, "run_times": {"this_property": ["r²SCAN single point, 2 runs (4 atoms): 6 s (108 k-points) and 10 s (392 k-points) on 4 vCPUs (AMD EPYC).", "r²SCAN single point with band energies, 4 runs (4 atoms, 242 k-points): from 8 s (bands at 12 k-points) to 19 s (bands at 150 k-points) on 4 vCPUs (AMD EPYC), summing to 46 s.", "HSE06 single point with band energies (4 atoms, 196 k-points, bands at 1 k-point): 18 s on 16 vCPUs (AMD EPYC).", "r²SCAN+SOC single point with band energies (4 atoms, 196 k-points, with a search for the band edges over many further k-points): 9 s on 16 vCPUs (AMD EPYC).", "r²SCAN+SOC ground state and band symmetries (4 atoms, 6×6×6 k-mesh): 18 s on 16 vCPUs (AMD EPYC).", "r²SCAN+SOC single point with independent-particle optics (4 atoms, 256 k-points, 16,384-point k-mesh for the optics, 106 bands): 4.1 min on 16 vCPUs (AMD EPYC).", "r²SCAN single point with independent-particle optics (4 atoms, 256 k-points, 16,384-point k-mesh for the optics, 53 bands): 44 s on 16 vCPUs (AMD EPYC).", "r²SCAN single point with independent-particle optics (4 atoms, 256 k-points, 53 bands, k·p interpolation between the k-points): 26 s on 4 vCPUs (Intel Xeon).", "Together these used 95 vCPU-minutes."]}}